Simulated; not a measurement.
{"formula": "Li2LaAlO4", "space_group": "I-42m", "property": "refractive index and optical absorption", "method": {"name": "r²SCAN by independent particles, moved to HSE06's gap, without excitons, local fields, phonons or spin–orbit coupling", "program": "dft", "known_error": "In our tests on 54 crystals with direct gaps over 1.2 eV, it missed the refractive index measured below the gap by 3% on average, while Abbe numbers were about a quarter too high, and absorption near the edge was often only half the measured."}, "notes": ["r²SCAN misplaces the f levels of La, so the transitions from or to them are unreliable.", "The onsets share the error of HSE06's gap. In our tests on 19 crystals other than halides to which it gave over 6 eV, HSE06 missed the measured gap, mostly an edge of absorption, by 0.65 eV on average, and was usually too narrow.", "Coordinates of k are in the reciprocal axes of the conventional cell.", "The remaining notes are on the crystal's structure and ground state.", "The gap in r²SCAN is typically 20 to 30% too narrow, by our tests."], "values": {"refractive_index_at_long_wavelengths": 1.81, "electronic_permittivity": 3.28, "refractive_index_at_589_nm": 1.84, "refractive_index_at_589_nm_by_polarisation": {"across c": 1.83, "along c": 1.86}, "birefringence_at_long_wavelengths": 0.03, "birefringence_at_589_nm": 0.033, "abbe_number": 50, "onset_of_direct_absorption_at_1_per_μm_eV": 6.69, "onset_above_band_gap_eV": 0.13, "onset_of_direct_absorption_at_10_per_μm_eV": 6.97, "direct_absorption_at_589_nm_per_μm": 0, "efficiency_of_an_ideal_solar_cell_0.5_μm_thick_by_direct_absorption_percent": 0.0}, "structure": {"cell": {"a": 5.196, "c": 6.659}, "sites": [["Li", "4d", 0, 0.5, 0.25], ["La", "2a", 0, 0, 0], ["Al", "2b", 0, 0, 0.5], ["O", "8i", 0.1988, 0.1988, 0.3491]], "relaxed_in": "r²SCAN", "starting_structure": "a calculated one from the Alexandria database"}, "ground_state": {"method": "r²SCAN", "program": "dft", "energy_above_hull_meV_per_atom": 23, "magnetic_order": "none"}, "notes_on_the_results": {"notes": ["Every transition is moved up by 1.22 eV, which makes the least direct gap 6.69 eV, as in HSE06. The band gap in HSE06 is 6.55 eV, and without phonons nothing is absorbed between the two.", "The transition across r²SCAN's least direct gap, at a point near k = (0.06, 0, 0), is allowed: its Kane energy 2|p|²/m is 1.24 eV, as a mean over polarisations (0.12 across c and 3.5 along c). Another strong transition lies only 0.09 eV higher, and isn't counted.", "Some polarisation reaches 1 per μm at 6.69 eV, and at 6.87 eV all of them do, a spread of 0.19 eV. By axis, it is first reached at 6.87 eV across c and 6.69 eV along c.", "Up to 14 eV, the mean ε₂, smoothed by 0.1 eV, has peaks of 7.6 at 9.5 eV and 2.1 at 13.4 eV."]}, "run_times": {"this_property": ["HSE06 single point with band energies (8 atoms, 75 k-points, bands at 9 k-points): 9 s on 16 vCPUs (AMD EPYC).", "r²SCAN single point with independent-particle optics (8 atoms, 192 k-points, 48-point k-mesh for the optics, 56 bands, k·p interpolation between the k-points): 43 s on 4 vCPUs (Intel Xeon).", "r²SCAN single point with independent-particle optics (8 atoms, 192 k-points, 1 k-point for the optics, 27 empty bands): 16 s on 4 vCPUs (Intel Xeon).", "Together these used 6.3 vCPU-minutes."]}}